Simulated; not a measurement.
{"formula": "NbB", "space_group": "Cmcm", "property": "relaxed structure and formation energy", "method": {"name": "r²SCAN", "program": "dft", "known_error": "On alloys and other crystals with few anions or none in our tests, it missed measured formation enthalpies by 0.05 eV per atom and volumes by 1.5% on average."}, "notes": ["A learned potential took the relaxation's first steps, and DFT finished it. No distortion of lower symmetry was looked for, except any that an order of spins or orbitals brings, so the crystal may be unstable against one.", "The hull is built from a list of measured and predicted phases of these elements, in the same method. Most of those were relaxed by a learned potential and then loosely by DFT, which in a few left the potential's cell as it was.", "In our tests the cohesive energies of 22 transition metals missed by 0.4 eV per atom on average, and a compound carries its elements' errors in proportion.", "The states at the Fermi level are averaged over about 0.1 eV.", "The formation energy is relative to bcc Nb and α-rhombohedral B.", "Our list of phases has no other structure of this formula, so none was compared."], "values": {"formation_energy_eV_per_atom": -0.851, "energy_above_hull_meV_per_atom": 0, "cohesive_energy_eV_per_atom": 7.16, "band_gap_eV": 0.0, "states_at_fermi_level_per_eV_per_atom": 0.23, "unenhanced_sommerfeld_coefficient_mJ_per_K2_per_mol_of_atoms": 0.55, "density_g_per_cm3": 7.54, "volume_Å3_per_atom": 11.42, "magnetic_order": "none", "dimensions_of_bonding": 3, "is_polar": false, "nearest_neighbours_Å": {"B–B": 1.88, "Nb–B": 2.41}, "neighbours": {"Nb": "7 B (4 at 2.41, 2 at 2.43 and 1 at 2.59 Å) and 10 Nb at 2.93 to 3.30 Å", "B": "2 B at 1.88 Å (114° apart) and 7 Nb (4 at 2.41, 2 at 2.43 and 1 at 2.59 Å)"}, "lowest_mixture_of_other_formulas": [{"formula": "Nb5B6", "space_group": "Cmmm", "share_of_atoms": 0.688, "formation_energy_eV_per_atom": -0.842, "structure_is_from": "the Materials Project"}, {"formula": "Nb3B2", "space_group": "P4/mbm", "share_of_atoms": 0.312, "formation_energy_eV_per_atom": -0.713, "structure_is_from": "the Materials Project"}], "energy_above_that_mixture_meV_per_atom": -49}, "measured": ["Measured at an unlisted temperature: a = 3.298 Å, b = 8.724 Å and c = 3.166 Å (Acta Chemica Scandinavica, 1950; COD 1511254). The relaxed volume is 0.3% larger. In the measured cell, the relaxed fractional coordinates put every atom within 0.02 Å of its measured place.", "The measured hardness is 21.5 GPa, a Vickers hardness, under 0.49 N (quoted by Akopov, thesis, 2018).", "The measured Sommerfeld coefficient is about 1.39 mJ/K² per mole of formula units (quoted by Abud et al., arXiv:1708.08570, 2017).", "Measured: Sommerfeld coefficient 0.695 mJ/(K² mol of atoms) (roughly).", "Measured: Sommerfeld coefficient 0.775 mJ/(K²·mol of atoms).", "Measured: band gap 0 eV (B_f, a metal, no gap).", "Measured: density 7.6 g/cm³ (orthorhombic, calculated from the unit cell).", "Measured: density 7.57 g/cm³ (δ, orthorhombic, theoretical density).", "Measured: density 7.5 g/cm³.", "Measured: volume 11.39 Å³/atom (diffraction)."], "structure": {"cell": {"a": 3.299, "b": 8.744, "c": 3.166}, "sites": [["Nb", "4c", 0, 0.1453, 0.25], ["B", "4c", 0, 0.4417, 0.25]], "relaxed_in": "r²SCAN", "before_relaxation": {"source": "a measured one from the Crystallography Open Database", "space_group": "Cmcm", "cell": {"a": 3.298, "b": 8.724, "c": 3.166}, "sites": [["Nb", "4c", 0, 0.146, 0.25], ["B", "4c", 0, 0.444, 0.25]]}}, "notes_on_the_results": {"notes": ["The relaxed crystal is itself among the listed phases, one from the Materials Project, and the Materials Project or the COD lists a sample in its space group.", "No lower state came from starting with parallel spins.", "Its electrons could fill whole bands, but these overlap the next by at least 1.89 eV."]}, "run_times": {"relaxation_and_ground_state": ["r²SCAN single point, 4 runs (4 atoms): from 3 s (672 k-points, light settings) to 12 s (672 k-points, spin-polarised, light settings) on 4 vCPUs (Intel Xeon), summing to 29 s.", "r²SCAN relaxation (4 atoms, 864 k-points, 6 steps): 23 s on 4 vCPUs (Intel Xeon).", "r²SCAN relaxation (4 atoms, 4,400 k-points, 7 steps): 23 s on 16 vCPUs (Intel Xeon).", "r²SCAN single point with band energies (4 atoms, 972 k-points, bands at 704 k-points): 10 s on 4 vCPUs (Intel Xeon).", "Together these used 10 vCPU-minutes."]}}